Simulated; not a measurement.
{"material": "I4/mcm Mo₅Si₃(110) on Pmmn TaNi₃(100)", "family": "joints between two conductors", "design": {"substrate": "TaNi3", "film": "Mo5Si3", "fit": 1}, "method": "One abrupt interface between two stoichiometric slabs in vacuum, at 0 K, with the film strained to the substrate. Indices are on the axes of each space group's standard setting. Each crystal was relaxed beforehand in r²SCAN+rVV10 in VASP. The learned potential PET-MAD ranked its faces and endings, and with D3 chose the arrangement, and but for magnetic metals and some other magnets set the film's thinning and inner displacements and each slab's far face, which DFT holds as they are. r²SCAN+rVV10 in our DFT code (PAW, 480 eV, dipole correction) relaxed up to 6 Å on each side of the interface, and the same atoms of each slab alone, for up to three pairs of endings. The values are those of the pair with the highest work of separation less the cost of its two cuts, which is the potential's less what the bare slabs gain in DFT.", "check_against_measurements": {"summary": "The works were compared with published values for 30 pairs. The 6 pairs of solid elements, whose values rest on estimated surface energies, were 0.27 J/m² off (root mean square), but the 24 of a metal on a carbide, nitride or boride, mostly measured as liquid drops and then raised by 28% (the median by which the solid metals' calculated surface energies exceed their liquids' measured surface tensions), were 1.3 J/m² too high on average, and their differences hardly beat predicting none (1.15 against 1.26 J/m²). The work functions of 41 faces, nearly all of elements, were 0.31 eV off, and 0.11 eV too low on average. Works between other compounds, and the distance, are unchecked. About a fifth of the library was added after this comparison: most of its magnets, ordered alloys and semimetals, every crystal of over 24 atoms, and those with Pr, Nd or a noble gas.", "properties": {"work of separation": {"bar": "missed, with an error in a change of 1.18 J/m², against a bar of 0.45 and 1.44 for predicting no change", "least_change_taken_as_resolved": "1.45 J/m²"}, "contact potential": {"bar": "missed, with an error in a change of 0.41 eV, against a bar of 0.30 and 0.82 for predicting no change", "least_change_taken_as_resolved": "0.45 eV"}}}, "warnings": ["Nothing tests how far the two crystals would react in time, or whether this interface could be grown. Other faces, endings or oxygen contents can give very different values."], "substrate": {"formula": "TaNi3", "space_group": "Pmmn", "lattice_lengths_A": [4.198, 5.043, 4.493], "face": "(100)", "cells_in_the_ending": 1, "outer_planes_before_relaxing": "TaNi₃, TaNi₃ at 2.1 Å", "on_the_relaxed_bare_face": "each element's outermost atom lies at a depth of 0.0 Å for Ni and 0.1 Å for Ta", "bare_work_function_eV": 4.98}, "film": {"formula": "Mo5Si3", "space_group": "I4/mcm", "lattice_lengths_A": [9.634, 9.634, 4.892], "face": "(110)", "cells_in_the_ending": 1, "outer_planes_before_relaxing": "Mo₂Si, Mo₂ at 1.0 Å, Mo₂Si₂ at 2.4 Å", "on_the_relaxed_bare_face": "each element's outermost atom lies at a depth of 0.0 Å for Si and 0.2 Å for Mo", "note": "The lattice lengths are the unstrained crystal's, and the bare levels the strained film's.", "bare_work_function_eV": 4.49}, "fit": "2 cells of Mo₅Si₃(110) on 3 of TaNi₃(100), with [001] along [010], in 68.0 Å² and 136 atoms; the film is strained by +3.1% and −1.1% in the plane and −0.3% along its normal", "values": {"work_of_separation_J_per_m2": 4.55, "shortest_distance_across_A": 2.27, "contact_potential_eV": -0.49}, "standard_errors": {}, "definitions": {"work_of_separation_J_per_m2": "The energy to part the interface into two relaxed slabs, with the film still strained.", "shortest_distance_across_A": "The shortest distance between an atom of the substrate and one of the film.", "contact_potential_eV": "The film's work function less the substrate's, on the bare faces that join."}, "search": ["the learned potential PET-MAD, with D3's dispersion, relaxed 30 placings of 3 pairs of endings, and has a work of separation of 4.70 J/m² for this one", "TaNi₃ ends, before relaxing and in one cell of its face, in TaNi₃, TaNi₃ at 2.1 Å", "Mo₅Si₃ ends, before relaxing and in one cell of its face, in Mo₂Si, Mo₂ at 1.0 Å, Mo₂Si₂ at 2.4 Å"], "other_endings": ["in the same DFT with Mo₅Si₃ ending in Si, Mo₂Si at 1.0 Å, Mo₂ at 2.0 Å (the cut goes through a plane of Si₂, and leaves it partly filled, with Si), which ranks 0.35 J/m² behind: contact potential −0.11 eV and work of separation 4.29 J/m², with a bare work function of 4.87 eV for Mo₅Si₃ and Si–Ni nearest across (its joined cell's furthest atom, of Si, moved 0.56 Å)", "in the same DFT with Mo₅Si₃ ending in Si₂, Mo₂Si at 1.0 Å, Mo₂ at 2.0 Å, which ranks 0.41 J/m² behind: contact potential −0.08 eV and work of separation 4.13 J/m², with a bare work function of 4.90 eV for Mo₅Si₃ and Si–Ni nearest across (its joined cell's furthest atom, of Ni, moved 0.46 Å)"], "bonding": "shortest distance across 2.27 Å (Si–Ni, the film's atom first); contacts within 1.17 times their covalent radii and 0.7 Å of both atoms' shortest: Si–Ni 5.9 per nm² at 2.27–2.58 Å, Mo–Ni 26.5 per nm² at 2.31–3.09 Å, Mo–Ta 7.4 per nm² at 2.57–3.30 Å, Si–Ta 2.9 per nm² at 2.64–2.84 Å", "structure": {"cell_A": [[0.0, 5.043, 0.0], [-13.478, 0.0, 0.0], [0.0, 0.0, 38.4]], "symbols": "Ta Ni Ni Ni Ta Ni Ni Ni Ta Ni Ni Ni Ta Ni Ni Ni Ta Ni Ni Ni Ta Ni Ni Ni Ta Ni Ni Ni Ta Ni Ni Ni Ta Ni Ni Ni Ta Ni Ni Ni Ta Ni Ni Ni Ta Ni Ni Ni Ta Ni Ni Ni Ta Ni Ni Ni Ta Ni Ni Ni Ta Ni Ni Ni Ta Ni Ni Ni Ta Ni Ni Ni Si Si Mo Mo Si Mo Mo Mo Mo Si Si Mo Mo Si Mo Mo Si Si Mo Mo Si Mo Mo Mo Mo Si Si Mo Mo Si Mo Mo Si Si Mo Mo Si Mo Mo Mo Mo Si Si Mo Mo Si Mo Mo Si Si Mo Mo Si Mo Mo Mo Mo Si Si Mo Mo Si Mo Mo", "substrate_atoms": 72, "positions_from_the_learned_potential_A": [[-5.18, 0.0, 6.84], [-5.26, 2.52, 6.77], [-7.47, 3.75, 6.78], [-7.47, 1.3, 6.78], [-8.31, 2.52, 8.83], [-8.2, 0.0, 8.84], [-6.02, 3.79, 8.85], [-6.02, 1.26, 8.85], [-5.17, 0.0, 10.94], [-5.3, 2.52, 10.94], [-7.45, 3.79, 10.94], [-7.45, 1.26, 10.94], [-8.3, 2.5, 13.02], [-8.21, 5.04, 13.05], [-6.02, 3.76, 13.05], [-6.02, 1.24, 13.04], [-5.1, 5.0, 15.16], [-5.24, 2.41, 15.13], [-7.5, 3.78, 15.05], [-7.4, 1.15, 15.1], [-8.28, 2.36, 17.01], [-8.22, 4.85, 17.31], [-6.06, 3.62, 16.93], [-6.03, 1.07, 17.39], [-0.69, 0.0, 6.84], [-0.76, 2.52, 6.77], [-2.97, 3.75, 6.78], [-2.97, 1.3, 6.78], [-3.82, 2.52, 8.83], [-3.7, 0.0, 8.84], [-1.53, 3.79, 8.85], [-1.53, 1.26, 8.85], [-0.68, 0.0, 10.94], [-0.81, 2.52, 10.94], [-2.96, 3.79, 10.94], [-2.96, 1.26, 10.94], [-3.81, 2.52, 13.07], [-3.67, 5.04, 13.07], [-1.56, 3.79, 13.03], [-1.55, 1.28, 13.02], [-0.71, 0.02, 15.06], [-0.79, 2.57, 15.1], [-2.98, 3.74, 15.29], [-2.93, 1.25, 15.23], [-3.8, 2.26, 17.41], [-3.98, 4.71, 17.75], [-1.53, 3.96, 17.3], [-1.3, 1.39, 17.18], [-9.67, 0.0, 6.84], [-9.75, 2.52, 6.77], [-11.96, 3.75, 6.78], [-11.96, 1.3, 6.78], [-12.8, 2.52, 8.83], [-12.69, 0.0, 8.84], [-10.52, 3.79, 8.85], [-10.52, 1.26, 8.85], [-9.66, 0.0, 10.94], [-9.8, 2.52, 10.94], [-11.94, 3.79, 10.94], [-11.94, 1.26, 10.94], [-12.81, 2.55, 12.98], [-12.66, 0.03, 12.99], [-10.5, 3.79, 13.03], [-10.5, 1.26, 13.03], [-9.73, 0.05, 15.27], [-9.85, 2.56, 15.13], [-11.92, 3.86, 15.02], [-11.93, 1.39, 15.01], [-12.64, 2.76, 17.15], [-12.55, 0.2, 16.88], [-10.57, 4.1, 17.71], [-10.54, 1.51, 17.7], [-4.15, 4.4, 31.63], [-4.16, 1.88, 31.62], [-6.19, 0.62, 30.61], [-8.86, 0.62, 30.61], [-7.53, 3.14, 30.61], [-9.87, 3.14, 29.64], [-5.18, 3.14, 29.64], [-7.53, 1.88, 28.24], [-7.53, 4.4, 28.24], [-5.26, 0.62, 28.26], [-9.8, 0.62, 28.26], [-5.15, 3.14, 26.89], [-9.9, 3.14, 26.89], [-7.53, 3.14, 26.0], [-8.87, 0.62, 25.88], [-6.19, 0.63, 25.88], [-4.16, 1.89, 24.87], [-4.16, 4.41, 24.87], [-6.19, 3.16, 23.89], [-8.86, 3.15, 23.88], [-7.53, 0.62, 23.78], [-9.9, 0.62, 22.82], [-5.16, 0.64, 22.84], [-7.5, 4.46, 21.5], [-7.54, 1.91, 21.54], [-5.26, 3.14, 21.54], [-9.82, 3.19, 21.57], [-5.07, 0.72, 20.05], [-9.92, 0.57, 20.06], [-7.48, 0.81, 19.22], [-8.92, 3.17, 19.35], [-6.11, 3.29, 19.22], [-10.89, 1.88, 31.63], [-10.9, 4.41, 31.62], [-12.93, 3.14, 30.61], [-2.12, 3.14, 30.61], [-0.79, 0.62, 30.61], [-3.13, 0.62, 29.64], [-11.92, 0.62, 29.64], [-0.79, 4.41, 28.24], [-0.79, 1.88, 28.24], [-12.0, 3.14, 28.26], [-3.06, 3.14, 28.26], [-11.89, 0.62, 26.89], [-3.16, 0.62, 26.89], [-0.79, 0.62, 26.0], [-2.13, 3.14, 25.88], [-12.93, 3.15, 25.88], [-10.9, 4.41, 24.87], [-10.9, 1.88, 24.87], [-12.93, 0.61, 23.87], [-2.12, 0.62, 23.89], [-0.79, 3.15, 23.77], [-3.16, 3.15, 22.84], [-11.91, 3.11, 22.84], [-0.8, 1.86, 21.52], [-0.78, 4.36, 21.48], [-11.99, 0.6, 21.49], [-3.07, 0.63, 21.58], [-11.87, 3.03, 20.04], [-3.22, 3.19, 20.1], [-0.86, 2.92, 19.18], [-2.17, 0.53, 19.3], [-12.93, 0.46, 19.18]], "relaxed_positions_A": [[-5.18, 0.0, 6.84], [-5.26, 2.52, 6.77], [-7.47, 3.75, 6.78], [-7.47, 1.3, 6.78], [-8.31, 2.52, 8.83], [-8.2, 0.0, 8.84], [-6.02, 3.79, 8.85], [-6.02, 1.26, 8.85], [-5.17, 0.0, 10.94], [-5.3, 2.52, 10.94], [-7.45, 3.79, 10.94], [-7.45, 1.26, 10.94], [-8.3, 2.5, 13.03], [-8.2, 5.03, 13.04], [-6.01, 3.77, 13.05], [-6.01, 1.24, 13.04], [-5.09, 5.01, 15.17], [-5.23, 2.43, 15.16], [-7.49, 3.78, 15.05], [-7.38, 1.17, 15.1], [-8.27, 2.37, 17.01], [-8.22, 4.86, 17.34], [-6.08, 3.65, 16.97], [-6.04, 1.07, 17.4], [-0.69, 0.0, 6.84], [-0.76, 2.52, 6.77], [-2.97, 3.75, 6.78], [-2.97, 1.3, 6.78], [-3.82, 2.52, 8.83], [-3.7, 0.0, 8.84], [-1.53, 3.79, 8.85], [-1.53, 1.26, 8.85], [-0.68, 0.0, 10.94], [-0.81, 2.52, 10.94], [-2.96, 3.79, 10.94], [-2.96, 1.26, 10.94], [-3.81, 2.52, 13.07], [-3.66, 5.04, 13.07], [-1.55, 3.79, 13.04], [-1.54, 1.29, 13.02], [-0.71, 0.03, 15.07], [-0.77, 2.58, 15.11], [-2.97, 3.74, 15.27], [-2.93, 1.25, 15.22], [-3.81, 2.29, 17.41], [-4.0, 4.73, 17.76], [-1.55, 3.98, 17.29], [-1.34, 1.42, 17.18], [-9.67, 0.0, 6.84], [-9.75, 2.52, 6.77], [-11.96, 3.75, 6.78], [-11.96, 1.3, 6.78], [-12.8, 2.52, 8.83], [-12.69, 0.0, 8.84], [-10.52, 3.79, 8.85], [-10.52, 1.26, 8.85], [-9.66, 0.0, 10.94], [-9.8, 2.52, 10.94], [-11.94, 3.79, 10.94], [-11.94, 1.26, 10.94], [-12.81, 2.55, 13.0], [-12.65, 0.03, 13.01], [-10.5, 3.8, 13.03], [-10.5, 1.27, 13.03], [-9.7, 0.06, 15.23], [-9.84, 2.58, 15.12], [-11.9, 3.88, 15.06], [-11.92, 1.4, 15.04], [-12.66, 2.76, 17.18], [-12.56, 0.22, 16.91], [-10.58, 4.08, 17.63], [-10.54, 1.51, 17.67], [-4.16, 4.39, 31.65], [-4.17, 1.87, 31.64], [-6.2, 0.6, 30.63], [-8.87, 0.6, 30.63], [-7.53, 3.12, 30.63], [-9.88, 3.13, 29.66], [-5.19, 3.12, 29.66], [-7.54, 1.87, 28.26], [-7.54, 4.38, 28.26], [-5.26, 0.6, 28.28], [-9.81, 0.6, 28.28], [-5.16, 3.13, 26.91], [-9.91, 3.13, 26.91], [-7.53, 3.13, 26.02], [-8.88, 0.6, 25.9], [-6.2, 0.61, 25.9], [-4.17, 1.87, 24.89], [-4.17, 4.39, 24.89], [-6.18, 3.14, 23.91], [-8.89, 3.13, 23.9], [-7.54, 0.61, 23.79], [-9.91, 0.59, 22.84], [-5.18, 0.63, 22.86], [-7.52, 4.45, 21.53], [-7.54, 1.89, 21.56], [-5.28, 3.15, 21.55], [-9.82, 3.13, 21.58], [-5.04, 0.69, 20.01], [-9.98, 0.52, 19.98], [-7.48, 0.81, 19.24], [-8.93, 3.18, 19.36], [-6.13, 3.25, 19.25], [-10.9, 1.86, 31.65], [-10.91, 4.39, 31.64], [-12.93, 3.12, 30.63], [-2.13, 3.12, 30.63], [-0.79, 0.6, 30.63], [-3.14, 0.6, 29.66], [-11.93, 0.6, 29.66], [-0.8, 4.39, 28.26], [-0.8, 1.86, 28.26], [-12.0, 3.12, 28.28], [-3.07, 3.12, 28.28], [-11.9, 0.6, 26.91], [-3.17, 0.6, 26.91], [-0.8, 0.6, 26.02], [-2.14, 3.12, 25.9], [-12.94, 3.13, 25.9], [-10.9, 4.39, 24.89], [-10.91, 1.87, 24.89], [-12.92, 0.59, 23.88], [-2.14, 0.6, 23.9], [-0.8, 3.11, 23.77], [-3.17, 3.15, 22.86], [-11.91, 3.1, 22.85], [-0.81, 1.84, 21.52], [-0.78, 4.34, 21.51], [-12.0, 0.59, 21.49], [-3.08, 0.63, 21.58], [-11.86, 3.02, 20.02], [-3.25, 3.17, 20.1], [-0.87, 2.95, 19.21], [-2.18, 0.53, 19.31], [-12.98, 0.44, 19.19]], "largest_force_eV_per_A": 0.047}, "run_times": ["structure search with the learned potential PET-MAD and D3 (136 atoms): 255 s on 16 vCPUs (AMD EPYC).", "r²SCAN+rVV10 relaxation of a slab in our DFT code, 7 runs (64 to 136 atoms): 136 to 838 s each on 16 vCPUs (Intel Xeon).", "r²SCAN+rVV10 single point of a slab in our DFT code, 3 runs (136 atoms): 222 to 261 s each on 60 vCPUs (AMD EPYC, Intel Xeon).", "r²SCAN+rVV10 single point of a slab in our DFT code, 4 runs (64 to 72 atoms): 72 to 173 s each on 16 vCPUs (Intel Xeon)."]}